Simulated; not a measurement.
{"formula": "LaYGa2O6", "space_group": "Pmc2_1", "property": "spin–orbit splittings at the band edges", "method": {"name": "r²SCAN with spin–orbit coupling", "program": "dft", "known_error": "In our tests on 11 semiconductors with no atom heavier than tellurium, r²SCAN's split-off energies were typically 5% under the measured ones (in Carrier and Wei, arXiv:cond-mat/0403409), while its gaps are usually too narrow, and its spin splittings have had only one test against measurement (Sakano et al., arXiv:1205.3005)."}, "notes": ["The bands, and so the gap, were made self-consistent with spin–orbit coupling, with no atom moved.", "Coordinates of k are in the reciprocal axes of the conventional cell.", "The remaining notes are on the crystal's structure and ground state.", "The gap in r²SCAN is typically 20 to 30% too narrow, by our tests."], "values": {"r²SCAN_gap_without_the_coupling_eV": 4.42, "r²SCAN_gap_with_the_coupling_eV": 4.41, "valence_top_at": "zone-boundary point k = (0.5, 0.5, 0)", "conduction_bottom_at": "Γ", "valence_spin_splitting_meV": 0, "valence_spin_splitting_coefficient_α_eV_Å": "under 0.05", "conduction_spin_splitting_meV": 0, "conduction_spin_splitting_coefficient_α_eV_Å": "under 0.05"}, "structure": {"cell": {"a": 7.711, "b": 5.383, "c": 5.522}, "sites": [["La", "2a", 0, 0.2398, 0], ["Y", "2b", 0.5, 0.2626, 0.1002], ["Ga", "4c", 0.2577, 0.2471, 0.5421], ["O", "2a", 0, 0.32, 0.5513], ["O", "2b", 0.5, 0.1486, 0.5058], ["O", "4c", 0.2153, 0.0468, 0.243], ["O", "4c", 0.3063, 0.4565, 0.8335]], "relaxed_in": "r²SCAN", "starting_structure": "a calculated one from the Open Quantum Materials Database"}, "ground_state": {"method": "r²SCAN", "program": "dft", "energy_above_hull_meV_per_atom": 37, "magnetic_order": "none"}, "notes_on_the_results": {"notes": ["Without the coupling, neither edge is a threefold level that lies clear of the other bands, so no split-off energy is given.", "Spins at the valence edge: the band's two branches lie within 1 meV of each other. Near the zone-boundary point k = (0.5, 0.5, 0) they have no splitting that is linear in k, or one with a coefficient under 0.05 eV Å. The fit gives about 0.046, which is too small to be resolved here.", "Spins at the conduction edge: the band's two branches lie within 1 meV of each other. Near Γ they have no splitting that is linear in k, or one with a coefficient under 0.05 eV Å. The fit gives about 0.005, which is too small to be resolved here."]}, "run_times": {"this_property": ["r²SCAN+SOC single point with band energies (20 atoms, 36 k-points, with a search for the band edges over many further k-points): 69 s on 16 vCPUs (AMD EPYC)."]}}